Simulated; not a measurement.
{"formula": "YTaO4", "space_group": "P2/c", "property": "lattice thermal conductivity", "of": {"temperature_K": 300}, "method": {"name": "the phonons' Boltzmann equation with three-phonon, four-phonon and isotope scattering, and wave-like tunnelling between branches, on forces from r²SCAN", "program": "The DFT code, phono3py 4.13 and FourPhonon 1.3, with our own scripts for the force constants", "known_error": "In our test of r²SCAN near 300 K on 44 crystals that are bonded in three dimensions, it lay typically 13% above single crystals' measured values and 50% above polycrystals', and one in ten was off by a factor of 2."}, "notes": ["The conductivity is a mean over directions, for the perfect lattice as it is at 0 K, whether or not that survives to this temperature.", "The force constants were fitted to the forces in 118 randomly displaced supercells, with Born charges found by perturbation theory with r²SCAN.", "The strongest bonds set the cubic forces' share, which says little of a loosely held atom.", "The carriers' medians are weighted by the heat that each mode carries, and that of the free path needn't be the product of the other two. These medians follow whichever modes still carry the heat, so more scattering can raise them.", "Branches are counted from the lowest at each wavevector.", "The phonons' mesh has 729 wavevectors, and a listed mode's share of the heat is that of all its equivalent wavevectors together. The modes nearest Γ also stand for the longer waves that the mesh misses, so their shares, and those of the lowest frequencies, depend on the mesh.", "Tunnelling between branches is in the conductivity, and is left out of the shares of the heat and of the medians. Tunnelling isn't calculated again for any figure in grains, with one isotope or without four-phonon scattering.", "The grains' walls are taken to scatter every phonon.", "Wavevectors q are in the reciprocal axes of the conventional cell.", "The values leave out spin–orbit coupling.", "The remaining notes are on the crystal's structure and ground state.", "In a wide-gap oxide of Ti, V, Nb, Ta, Mo or W, the gap in r²SCAN is typically 0 to 15% below the measured edge of absorption, by our tests."], "structure": {"cell": {"a": 5.115, "b": 5.459, "c": 5.305, "beta": 96.47}, "sites": [["Y", "2e", 0, 0.2339, 0.25], ["Ta", "2f", 0.5, 0.6947, 0.25], ["O", "4g", 0.2513, 0.0841, 0.5994], ["O", "4g", 0.2683, 0.4367, 0.9925]], "relaxed_in": "r²SCAN", "starting_structure": "a measured one from the Crystallography Open Database"}, "values": {"conductivity_W_per_m_K": 6.5, "conductivity_by_axis_W_per_m_K": {"a": 7.1, "b": 4.7, "c": 7.7}, "principal_conductivities_W_per_m_K": [4.7, 7.0, 7.9], "isotopically_pure_conductivity_W_per_m_K": 6.5, "conductivity_in_100_nm_grains_W_per_m_K": 4.7, "lattice_thermal_diffusivity_mm2_per_s": 2.6, "isochoric_heat_capacity_MJ_per_m3_K": 2.56, "heat_carriers": {"median_free_path_nm": 23, "median_speed_km_per_s": 2.9, "median_lifetime_ps": 7.3, "percent_of_heat_capacity_that_carries_half_the_heat": 1.4}, "frequency_below_which_heat_is_carried_cm-1": {"50%": 74, "90%": 298}, "percent_of_heat_by_frequency_cm-1": {"0 to 50": 32, "50 to 100": 33, "100 to 150": 13, "150 to 200": 7, "200 to 250": 3, "250 to 300": 2, "300 to 350": 2, "350 to 400": 2, "400 to 450": 1, "over 450": 5}, "percent_of_heat_by_branch": {"1": 18, "2": 29, "3": 23, "4": 3, "5": 3, "6": 2, "7 to 36": 22}, "modes_that_carry_the_most_heat": [{"branch": 3, "at": "q = (0, 0, 1/9)", "equivalent_wavevectors": 2, "frequency_cm-1": 46, "speed_km_per_s": 6.4, "lifetime_ps": 43, "percent_of_heat": 4.0}, {"branch": 3, "at": "q = (1/9, 0, 0)", "equivalent_wavevectors": 2, "frequency_cm-1": 48, "speed_km_per_s": 6.4, "lifetime_ps": 35, "percent_of_heat": 3.5}, {"branch": 2, "at": "q = (1/9, 0, 1/9)", "equivalent_wavevectors": 2, "frequency_cm-1": 37, "speed_km_per_s": 3.4, "lifetime_ps": 83, "percent_of_heat": 1.8}, {"branch": 2, "at": "q = (1/9, 0, −1/9)", "equivalent_wavevectors": 2, "frequency_cm-1": 33, "speed_km_per_s": 3.3, "lifetime_ps": 69, "percent_of_heat": 1.6}, {"branch": 3, "at": "q = (0, 1/9, 1/9)", "equivalent_wavevectors": 4, "frequency_cm-1": 55, "speed_km_per_s": 5.5, "lifetime_ps": 13, "percent_of_heat": 1.5}, {"branch": 2, "at": "q = (0, 1/9, 0)", "equivalent_wavevectors": 2, "frequency_cm-1": 23, "speed_km_per_s": 3.3, "lifetime_ps": 62, "percent_of_heat": 1.5}, {"branch": 2, "at": "q = (0, 0, 1/9)", "equivalent_wavevectors": 2, "frequency_cm-1": 21, "speed_km_per_s": 3.0, "lifetime_ps": 67, "percent_of_heat": 1.4}, {"branch": 2, "at": "q = (1/9, 1/9, 0)", "equivalent_wavevectors": 4, "frequency_cm-1": 33, "speed_km_per_s": 3.2, "lifetime_ps": 33, "percent_of_heat": 1.4}], "heat_capacity_weighted_anharmonic_linewidth_percent_of_frequency": 1.9, "cubic_forces_at_classical_thermal_displacements_percent_of_harmonic": 14, "four_phonon_percent_of_heat_carrying_phonons_scattering": 4, "tunnelling_percent_of_conductivity": 5}, "ground_state": {"method": "r²SCAN", "program": "dft", "energy_above_hull_meV_per_atom": 0, "magnetic_order": "none"}, "notes_on_the_results": {"notes": ["The direction of the lowest principal value lies along b.", "The conductivity would be 4% higher without four-phonon scattering, and unchanged in the relaxation-time approximation.", "Our own correction for the longest sound waves, which phono3py's mesh samples poorly, gives 12% of the conductivity.", "A separate calculation of its harmonic spectrum, by frozen waves, found no imaginary mode at its own wavevectors."]}, "run_times": {"this_property": ["Drawing of randomly displaced supercells: 2 s on 4 vCPUs (Intel Xeon).", "r²SCAN single point, 32 runs: from 10 s (60 atoms, 2×2×2 k-mesh) to 23 s (60 atoms, 12 k-points) on 16 vCPUs, summing to 7.6 min.", "r²SCAN single point, 90 runs: from 10 s (36 atoms, 2×2×2 k-mesh) to 52 s (60 atoms, 6 k-points) on 4 vCPUs, summing to 35 min.", "r²SCAN DFPT permittivity and Born charges with their ground state (12 atoms, 72 k-points, 288-point k-mesh for the field's response in a reduced basis): 1.9 min on 16 vCPUs (AMD EPYC).", "phono3py and FourPhonon, phonon Boltzmann transport with three-phonon scattering and randomly sampled four-phonon processes, after a fit of force constants to given forces (12 atoms, 729 three-phonon q-points): 6.0 min on 16 vCPUs (Intel Xeon).", "Together these used 6.4 vCPU-hours."]}}